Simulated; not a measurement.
{"formula": "Ca3SnH2", "space_group": "Cmcm", "property": "Seebeck coefficient against doping and temperature", "of": {"carriers": "holes"}, "method": {"name": "Boltzmann equation at a constant relaxation time, on HSE06's bands with spin–orbit coupling, as our own script fitted them to its levels and r²SCAN's", "program": "The DFT code and BoltzTraP2 26.3.1", "known_error": "In our tests on 16 doped crystals with gaps under 1 eV in r²SCAN, it missed 66 measured coefficients by 20 μV/K in the median, and nine in ten by under 70."}, "notes": ["BoltzTraP2 interpolated the bands from 173 k-points that symmetry leaves distinct, and misses further points near the edges by about 1 meV.", "The undoped values hang on the gap, and the coefficient above all on the assumption that electrons and holes have the same relaxation time. At 300 K they hold only for a perfect crystal, since a real one's defects can outnumber so few carriers.", "Each mass is that of one parabolic band with as many holes and the same conductivity or Seebeck coefficient. Those are of the holes alone, and count the undoped crystal's own among them.", "The values without an axis are for grains of all orientations side by side.", "While one sign of carrier conducts, the coefficient depends on how the relaxation time changes with energy, and not on its length. The second set of values has scattering in proportion to the density of states, which in doped crystals missed measurements by more, nearly always falling short, and sometimes had the wrong sign.", "Doping only moves the Fermi level in the static crystal's bands, which is crude at 10²¹ per cm³. Phonon drag and polarons are left out, and whether the crystal can be so doped or so heated isn't calculated."], "caution": "Some of these results are doubtful; see the notes after them.", "values": {"net_doping_per_cm3": [1e+18, 1e+19, 1e+20, 1e+21], "seebeck_coefficient_microvolt_per_K": {"300 K": [450, 258, 101, 65], "600 K": [427, 382, 208, 111], "900 K": [-150, 260, 290, 148]}, "seebeck_coefficient_with_scattering_by_density_of_states_microvolt_per_K": {"300 K": [385, 195, 42, -49], "600 K": [131, 286, 108, -22], "900 K": [-308, -96, 162, 19]}, "seebeck_coefficient_by_axis_microvolt_per_K": {"a": {"300 K": [449, 256, 97, 20], "600 K": [524, 362, 181, 63], "900 K": [176, 380, 252, 103]}, "b": {"300 K": [454, 262, 115, 142], "600 K": [422, 456, 294, 174], "900 K": [-148, 309, 366, 193]}, "c": {"300 K": [457, 265, 122, 102], "600 K": [102, 430, 270, 157], "900 K": [-325, 8, 345, 194]}}, "conductivity_over_relaxation_time_1e18_per_ohm_m_s": {"300 K": [0.058, 0.56, 4.6, 19], "600 K": [0.045, 0.37, 3.2, 18], "900 K": [0.3, 0.33, 2.2, 15]}, "conductivity_over_relaxation_time_by_axis_1e18_per_ohm_m_s": {"a": {"300 K": [0.14, 1.4, 11, 32], "600 K": [0.092, 0.84, 7.0, 28], "900 K": [0.26, 0.54, 4.2, 23]}, "b": {"300 K": [0.015, 0.14, 1.2, 12], "600 K": [0.015, 0.12, 1.2, 12], "900 K": [0.15, 0.16, 1.1, 11]}, "c": {"300 K": [0.019, 0.19, 1.6, 14], "600 K": [0.027, 0.16, 1.5, 13], "900 K": [0.49, 0.29, 1.3, 12]}}, "undoped_seebeck_coefficient_microvolt_per_K": {"300 K": -231, "600 K": -206, "900 K": -199}, "undoped_seebeck_coefficient_with_scattering_by_density_of_states_microvolt_per_K": {"300 K": -615, "600 K": -404, "900 K": -312}, "undoped_seebeck_coefficient_by_axis_microvolt_per_K": {"a": {"300 K": 616, "600 K": 278, "900 K": 111}, "b": {"300 K": -520, "600 K": -297, "900 K": -200}, "c": {"300 K": -834, "600 K": -473, "900 K": -338}}, "undoped_conductivity_over_relaxation_time_1e18_per_ohm_m_s": {"300 K": 7.9e-05, "600 K": 0.032, "900 K": 0.32}, "undoped_conductivity_over_relaxation_time_by_axis_1e18_per_ohm_m_s": {"a": {"300 K": 9.2e-05, "600 K": 0.03, "900 K": 0.25}, "b": {"300 K": 3.1e-05, "600 K": 0.014, "900 K": 0.16}, "c": {"300 K": 0.00011, "600 K": 0.05, "900 K": 0.56}}, "undoped_carriers_of_each_sign_per_cm3": {"300 K": 500000000000000.0, "600 K": 2.4e+17, "900 K": 2.9e+18}, "fermi_level_below_the_valence_band_top_eV": {"300 K": [-0.07, -0.01, 0.09, 0.24], "600 K": [-0.21, -0.1, 0.04, 0.21], "900 K": [-0.31, -0.23, -0.05, 0.17]}, "conductivity_mass_in_electron_masses": {"300 K": [0.49, 0.5, 0.61, 1.5], "600 K": [0.75, 0.76, 0.88, 1.6], "900 K": [1.2, 1.2, 1.3, 1.8]}, "seebeck_mass_in_electron_masses": {"300 K": [0.72, 0.72, 0.79, 2.2], "600 K": [0.98, 0.99, 1.1, 2.1], "900 K": [1.4, 1.4, 1.5, 2.0]}, "highest_power_factor_over_relaxation_time_1e10_W_per_m_K2_s": {"300 K": 8.2, "600 K": 22, "900 K": 34}, "doping_at_that_power_factor_per_cm3": {"300 K": 1e+21, "600 K": 1e+21, "900 K": 1e+21}, "seebeck_coefficient_at_that_power_factor_microvolt_per_K": {"300 K": 65, "600 K": 111, "900 K": 148}, "with_a_coefficient_of_at_least_100_microvolt_per_K": {"highest_power_factor_over_relaxation_time_1e10_W_per_m_K2_s": {"300 K": 5.0}, "doping_at_that_power_factor_per_cm3": {"300 K": 5e+19}, "seebeck_coefficient_at_that_power_factor_microvolt_per_K": {"300 K": 140}}, "gap_of_these_bands_eV": 0.51}, "structure": {"cell": {"a": 8.852, "b": 11.364, "c": 5.233}, "sites": [["Ca", "4c", 0, 0.1094, 0.25], ["Ca", "8g", 0.2027, 0.3891, 0.25], ["Sn", "4c", 0, 0.6932, 0.25], ["H", "8e", 0.1516, 0, 0]], "relaxed_in": "r²SCAN", "starting_structure": "a measured one from the Crystallography Open Database"}, "ground_state": {"method": "r²SCAN", "program": "dft", "energy_above_hull_meV_per_atom": 0, "magnetic_order": "none"}, "notes_on_the_results": {"notes": ["The bands are r²SCAN's, corrected by a fit to HSE06's own levels at 47 k-points. Near the edges the fit misses a point that is left out of it by about 3 meV, on average.", "The bands have a gap of 0.51 eV, against a gap of 0.36 eV in r²SCAN with spin–orbit coupling. HSE06 was made self-consistent on a thin k-mesh, which can widen a narrow gap by about 0.05 eV.", "Within 0.3 eV of their top, the valence bands have maxima at Γ (one valley) and at a point near k = (0, 0.6, 0.1) (2 valleys, 0.29 eV lower). Here k is in the reciprocal axes of the conventional cell. Valleys with a barrier of under 15 meV between them count as one.", "The undoped crystal's own electrons and holes change the coefficient by 10 μV/K or more up to 10¹⁸ per cm³ at 600 K and up to 10¹⁹ at 900 K, and the second set's often at heavier doping and lower temperature too. Those values, of which some even have their sign reversed, hang on the gap, and on giving electrons and holes the same relaxation time.", "The highest power factor is sought among the dopings of 10¹⁷ to 10²¹ per cm³ that give the coefficient the carriers' own sign, and leave the Fermi level within 0.5 eV of the gap. At 300, 600 and 900 K it is still rising at one of those limits. At 300 K its coefficient is under 100 μV/K in size, so the carriers' own conduction of heat would leave a poor thermoelectric.", "The remaining notes are on the crystal's structure and ground state.", "In r²SCAN, a gap as narrow as this crystal's is often half the real one, or less."]}, "run_times": {"this_property": ["r²SCAN+SOC single point with band energies, 8 runs (12 atoms, 80 k-points): from 9 s (bands at 5 k-points) to 22 s (bands at 59 k-points) on 16 vCPUs (AMD EPYC), summing to 1.8 min.", "Gaussian-process model of a hybrid's correction to the bands, 3 runs: 1 s each on 4 vCPUs (AMD EPYC), summing to 3 s.", "HSE06+SOC single point with band energies, 2 runs (12 atoms, 16 k-points, light settings): 79 s (bands at 22 k-points) and 79 s (bands at 17 k-points) on 16 vCPUs (AMD EPYC).", "BoltzTraP2, band interpolation and Boltzmann transport (12 atoms, 6 bands, 173 irreducible k-points): 10 s on 4 vCPUs (AMD EPYC).", "BoltzTraP2, band interpolation and search for valleys (12 atoms, 6 bands, 173 irreducible k-points): 7 s on 4 vCPUs (AMD EPYC).", "Together these used 71 vCPU-minutes."]}}